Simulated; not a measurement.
{"molecule": "BMeF", "what": "The cross section and rate for the ionisation of fluoro(methyl)boron by electrons, with its polarisability, in the gas", "formula": "CH3BF", "ligands": {"Me": "methyl"}, "about": "Each species is calculated as one molecule in vacuum, in its lowest form found. Molecules are chosen to fill series, and some have never been made.", "series": ["The ions of MMeF, in the gas", "The ions of BFX, in the gas", "The ions of BMeX, in the gas", "The ions of BMeₙF, in the gas", "The ions of BMe₂₋ₙFₙ, in the gas", "The ions of BMeFₙ, in the gas"], "method": {"structure": "The lowest form found of the neutral, a doublet, from starts that the learned potential OrbMol-v2 proposed. It was relaxed in ωB97X-D3(BJ), in PySCF.", "cross_section": "The binary-encounter-Bethe (BEB) model of Kim and Rudd (Phys. Rev. A 50, 3954), a formula with no fitted constant, on the binding and kinetic energies of Hartree–Fock orbitals from PySCF 2.15.1. Those are in def2-TZVP. The level with the largest share (100%) of the orbital that ωB97X-D3(BJ)'s ion lacks is moved to ωB97M-V's vertical ionisation energy, as is any that lies above that, and the others keep Hartree–Fock's energies, which are often too deep. The rates depend strongly on those levels, so they're rougher than the peak. It's the total over all the ions that a collision gives, but leaves out excitation followed by autoionisation. Orbitals of like energies are listed together.", "on_G₀W₀'s_levels": "The same sum, on ωB97X-D3(BJ)'s orbitals in that basis, with their binding energies from PySCF's G₀W₀ (density-fitted, by analytic continuation), and with no level moved. Each estimates a band of the photoelectron spectrum, without spin–orbit coupling, though beyond about 20 eV a real band often breaks up into satellites. Levels that DFT puts deeper than 40 eV only keep DFT's energies, and are marked so. A level's make-up is Löwdin's, in the free atoms' orbitals. Each spin has levels of its own, which only roughly stand for the ion's multiplets.", "dipole_and_polarisability": "ωB97M-V without its VV10 term, in PySCF, with all electrons in x2c-TZVPPall and diffuse functions. The polarisability is the electronic part alone, from the dipole in small static fields."}, "checks_against_measurements": ["On 13 measured peak cross sections of main-group molecules (etchants, CO2 and halides of Si, Ga, Ge and Sn), BEB on Hartree–Fock's levels is off by a mean of 1.54 Å² (20.6%), and it misses the limits that were set beforehand (20% in values, 50% in their differences, and 85% of those with the right sign). Its mean signed error is -9.8%, and its largest is 3.71 Å². Its differences between related molecules are 38% off, and 10 of the 11 that are clearly not zero have the right sign. On those 13, BEB on G₀W₀'s levels is off by 22.7%, and misses the limits too. On 7 more (alcohols, oxides of nitrogen and C2H2), which are too few to judge, the two are off by 12.5% and 20.6%, or 16.1% and 19.5% with a rough value for SiMe4.", "The rates, and the cross sections away from the peak, aren't checked.", "On 240 measured photoelectron bands up to 20 eV, of 50 small closed-shell molecules with no metal (matched in order), G₀W₀ is off by a mean of 0.24 eV (1.6%) and at most 1.0 eV, which passes the limit of 3% that was set beforehand. On 58 measured first bands of closed shells, many with heavy atoms, G₀W₀ is off by a mean of 0.15 eV (1.3%) and at most 0.5 eV, which passes the limit of 3% that was set beforehand. Radicals' aren't checked.", "On 16 measured polarisabilities (of hydrides, halides, three metallocenes and OsO4), ωB97M-V is off by a mean of 0.31 Å³ (3.6%), which passes the limit of 6% that was set beforehand, as do its trends. It had no case like this one, so this counts as unchecked."], "vertical_ionisation_energy_eV": {"ωB97M-V": 8.24, "PBE0-D3(BJ)": 8.5, "r²SCAN-D4": 8.51, "B2GP-PLYP-D3(BJ)": 8.4, "CCSD(T)": 8.38}, "Hartree–Fock_orbitals_[binding_eV,kinetic_eV,electrons]": [[9.4, 33.3, 1, "moved to the ionisation energy"], [14.3, 37.7, 1], [15.1, 35.6, 1], [15.3, 27.4, 3], [15.9, 28.9, 1], [18.5, 78.0, 3], [19.3, 77.3, 1], [21.2, 79.0, 2], [26.3, 34.5, 2], [44.1, 103.4, 2], [208.7, 296.8, 2], [305.2, 435.8, 2], [715.9, 1013.3, 2]], "BEB_cross_section_Å²": {"10 eV": 0.184, "12 eV": 0.384, "15 eV": 0.642, "20 eV": 1.64, "30 eV": 3.43, "50 eV": 5.07, "70 eV": 5.54, "100 eV": 5.53, "200 eV": 4.57, "500 eV": 2.78, "1000 eV": 1.72}, "its_peak": {"eV": 83, "Å²": 5.59}, "BEB_rate_coefficient_for_Maxwellian_electrons_m³_per_s": {"kT = 2 eV": {"value": 2e-16, "with_the_methods'_highest_and_lowest_ionisation_energies": [1.7e-16, 2e-16]}, "kT = 3 eV": {"value": 1.2e-15, "with_the_methods'_highest_and_lowest_ionisation_energies": [1.1e-15, 1.2e-15]}, "kT = 5 eV": {"value": 6.8e-15, "with_the_methods'_highest_and_lowest_ionisation_energies": [6.4e-15, 6.8e-15]}, "kT = 10 eV": {"value": 3.5e-14, "with_the_methods'_highest_and_lowest_ionisation_energies": [3.4e-14, 3.5e-14]}}, "on_G₀W₀'s_levels": {"G₀W₀_levels_[binding_eV,kinetic_eV,electrons,make-up]": [[8.5, 35.2, 1, "46% B 2p, 25% B 2s"], [13.7, 43.2, 1, "52% C 2p"], [14.3, 42.2, 1, "51% C 2p"], [14.8, 31.1, 3, "55% C 2p, 33% H 1s"], [15.1, 29.7, 1, "56% C 2p, 25% H 1s"], [16.7, 73.4, 3, "81% F 2p"], [17.1, 72.3, 1, "78% F 2p"], [19.4, 80.0, 2, "80% F 2p"], [23.5, 35.3, 2, "50% C 2s, 32% H 1s"], [38.2, 104.0, 2, "82% F 2s"], [188.3, 296.3, 2, "99% B 1s", "DFT's"], [279.4, 435.4, 2, "99% C 1s", "DFT's"], [674.4, 1012.8, 2, "100% F 1s", "DFT's"]], "BEB_cross_section_Å²": {"10 eV": 0.135, "12 eV": 0.316, "15 eV": 0.608, "20 eV": 1.78, "30 eV": 3.74, "50 eV": 5.49, "70 eV": 5.98, "100 eV": 5.97, "200 eV": 4.92, "500 eV": 3.0, "1000 eV": 1.85}, "its_peak": {"eV": 82, "Å²": 6.03}, "BEB_rate_coefficient_for_Maxwellian_electrons_m³_per_s": {"kT = 2 eV": 1.7e-16, "kT = 3 eV": 1.1e-15, "kT = 5 eV": 6.9e-15, "kT = 10 eV": 3.7e-14}, "agreement": "Its first level, at 8.54 eV, is 4% above ωB97M-V's vertical ionisation energy. Its peak is 8% above that on Hartree–Fock's levels, and its rate at kT = 3 eV is 7% below theirs."}, "in_ωB97M-V": {"dipole_moment_D": 1.45, "mean_polarisability_Å³": 4.97}, "atoms_in_ωB97X-D3(BJ)_Å": "B 0.000 0.000 0.000; C 1.301 0.550 -0.675; H 2.123 -0.119 -0.387; H 1.248 0.562 -1.763; H 1.540 1.550 -0.299; F -0.293 0.238 1.263", "run_times": ["ωB97X-D3(BJ) relaxations of a neutral species, with its vibrations, and its single points in four functionals and with spin–orbit coupling, and its ions at that structure, its Hartree–Fock orbitals and its dipole in small fields, in PySCF (6 atoms): 334 s on 4 vCPUs (AMD EPYC).", "ωB97X-D3(BJ) single points of a neutral and its cation, with the neutral's Hartree–Fock orbitals and G0W0 levels, in PySCF (6 atoms): 12 s on 4 vCPUs (AMD EPYC)."]}